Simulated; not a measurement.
{"formula": "Na2In2SiS6", "space_group": "Cc", "property": "relaxed structure and ground state", "method": {"name": "vdW-DF3-opt2", "program": "VASP 6.6.1", "in_general": "The crystal is relaxed with density functional theory in VASP, a plane-wave PAW code, using vdW-DF3-opt2, a nonlocal van der Waals functional, with spin. DFT starts from a learned potential's guess (PET-MAD or PET-OMat) where that lies near the starting structure, and from the starting structure too where the guess goes far. A few collinear magnetic orders are tried wherever a moment survives, and the relaxation keeps the starting symmetry unless such an order lowers it. All this is at 0 K, for perfectly ordered crystals, without zero-point energy, spin–orbit coupling or a Hubbard U. VASP gives the energies, forces and stresses, and our own optimiser moves the atoms and the cell, with the stress corrected for the finite cutoff."}, "caution": "Some of these results are doubtful; see the notes after them.", "values": {"volume_Å3_per_atom": 24.61, "density_g_per_cm3": 3.04, "formation_energy_eV_per_atom": -0.877, "band_gap_eV": 2.16, "least_direct_gap_eV": 2.16, "magnetic_order": "none"}, "structure": {"cell": {"a": 12.045, "b": 7.753, "c": 12.242, "beta": 108.69}, "sites": [["Na", "4a", 0, 0.0743, 0], ["Na", "4a", 0.2173, 0.3007, 0.6749], ["In", "4a", 0.0383, 0.4135, 0.3143], ["In", "4a", 0.3514, 0.0582, 0.0102], ["Si", "4a", 0.2925, 0.2234, 0.2555], ["S", "4a", 0.0192, 0.2764, 0.4882], ["S", "4a", 0.2153, 0.0044, 0.3096], ["S", "4a", 0.2171, 0.252, 0.073], ["S", "4a", 0.2531, 0.4484, 0.3402], ["S", "4a", 0.4143, 0.2062, 0.628], ["S", "4a", 0.4796, 0.2269, 0.3021]], "relaxed_in": "vdW-DF3-opt2", "starting_structure": "a measured one from the Crystallography Open Database", "before_relaxation": {"space_group": "Cc", "cell": {"a": 11.983, "b": 7.786, "c": 12.126, "beta": 108.15}, "sites": [["Na", "4a", 0, 0.0696, 0], ["Na", "4a", 0.2175, 0.3169, 0.661], ["In", "4a", 0.0348, 0.4168, 0.3085], ["In", "4a", 0.3516, 0.0585, 0.0054], ["Si", "4a", 0.2909, 0.22, 0.2539], ["S", "4a", 0.0159, 0.2791, 0.4813], ["S", "4a", 0.216, 0.0031, 0.3085], ["S", "4a", 0.2194, 0.2454, 0.0715], ["S", "4a", 0.2478, 0.4441, 0.3333], ["S", "4a", 0.4147, 0.1982, 0.623], ["S", "4a", 0.4765, 0.2237, 0.3024]]}}, "measured": ["Measured at an unlisted temperature: a = 11.983 Å, b = 7.786 Å, c = 12.126 Å and β = 108.15° (Yohannan and Vidyasagar, Journal of Solid State Chemistry, 2016; COD 1561502). The relaxed volume is 0.7% larger. In the measured cell, the relaxed fractional coordinates put every atom within 0.18 Å of its measured place."], "notes_on_the_results": {"notes": ["Relaxed Na₂In₂SiS₆: space group Cc, 22 atoms in the primitive cell, 24.61 Å³ per atom, 3.04 g/cm³", "Neighbours: Na1 has 5 S at 2.73 to 3.00 Å [distorted NaS₅ trigonal bipyramid]. Na2 has 4 S at 2.72 to 2.89 Å [NaS₄, with angles of 94 to 124°]. In1 and In2 have 4 S at 2.46 to 2.52 Å [InS₄ tetrahedron, angles 98 to 117°]. Si has 4 S (3 at 2.14 and 1 at 2.16 Å) [SiS₄ tetrahedron, angles 104 to 117°]. S1 and S5 have 2 In at 2.46 to 2.48 Å and 2 Na at 2.72 to 2.74 Å. S2, S3 and S6 have 1 Si at 2.14 Å, 1 In at 2.50 to 2.52 Å and 1 Na at 2.81 to 2.89 Å. S4 has 1 Si at 2.16 Å, 1 In at 2.52 Å and 2 Na at 2.74 and 3.00 Å. The shortest In–Si distance is 3.54 Å, Na–Si 3.59 Å, In–In 3.78 Å and Na–In 3.85 Å.", "DFT ends in this structure from a learned potential's guess. From the starting structure it ends in a similar one, which isn't clearly lower.", "Formation energy: −0.877 eV per atom, from bcc Na (space group Im-3m), tetragonal In (space group I4/mmm), Si (space group Fd-3m) and orthorhombic S₈ (space group Fddd).", "Magnetism: no moments survive from a start with parallel spins.", "Band gap (vdW-DF3-opt2): 2.16 eV, direct, at Γ."]}, "run_times": {"this_calculation": ["The learned potential PET-MAD, first guess at the structure, which DFT may not use (22 atoms): 13 s on 4 vCPUs (AMD EPYC).", "VASP, vdW-DF3-opt2 single point, 4 runs (22 atoms): from 1.8 min (15 k-points, spin-polarised, light settings) to 3.3 min (48 k-points) on 32 vCPUs, summing to 9.7 min.", "The learned potential PET-OMat, finite-difference Hessian to precondition DFT's relaxation, 3 runs (22 atoms): 13 to 19 s each on 4 vCPUs (AMD EPYC), summing to 46 s.", "VASP, vdW-DF3-opt2 relaxation, 3 runs (22 atoms): from 3.4 min (9 k-points, 5 steps) to 5.5 min (15 k-points, 4 steps) on 32 vCPUs (AMD EPYC), summing to 12 min.", "VASP, vdW-DF3-opt2 single point with band energies (22 atoms, 24 k-points, bands at 59 k-points): 4.2 min on 32 vCPUs (AMD EPYC).", "Together these used 14 vCPU-hours."]}}